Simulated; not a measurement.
{"series": "Reduction of V(V) with only water's ligands, at a net charge of q, to V(IV), with no proton", "what_changes": "the net charge q, by protons", "about": "These values are gathered from the members' own records, and the series may have further members that aren't given here. A pair of members is compared in the methods that have both. The methods disagree on it if two put it in opposite orders, each by more than any stated margin, and it's otherwise too close to tell if one is within that margin. Signs are counted likewise. A percentage is null where the mean size is within the margin. Agreement between methods doesn't show that they're right.", "quantities": [{"quantity": "standard potential against the hydrogen electrode, in V, with 12 outer waters", "methods_and_checks": ["Single points in def2-TZVPD and SMD water, with any CCSD(T) in a local approximation (DLPNO) and near its basis limit, on B3LYP-D4's structures and vibrations of the lowest forms that a learned potential proposed, at 25 °C. Any CCSD(T) has ωB97M-V's outer waters. All methods share their arrangements, which scatter by about 6 kJ/mol a solute, so small differences between members may be chance. Against 76 potentials that were measured, or follow from measured constants, ωB97M-V's values with 12 outer waters were 0.20 V off on average (34% of their mean size), with a mean error of +0.12. The other methods' average misses were: PBE0-D3(BJ) 0.19, r²SCAN-D4 0.31, CCSD(T) 0.08 (on 12). Between like-charged cases that differ only in the ion or the ligand, the 104 changes were off by 35% of their measured mean size, and 96% of the 83 of 0.2 V or more had the right sign. Within one oxidation state, the 46 changes were off by 14% of their measured mean size, and 100% of the 35 of 0.2 V or more had the right sign. The check of ωB97M-V, whose marks were 0.3 V, 50% and 85%, was passed."], "members": [{"member": "q = +2", "note": "[VO(OH)(H₂O)₄]²⁺ + e⁻ ⇌ [VO(OH)(H₂O)₄]⁺.", "ωB97M-V": 1.33, "PBE0-D3(BJ)": 1.23, "r²SCAN-D4": 0.63}, {"member": "q = +1", "note": "[VO₂(H₂O)₄]⁺ + e⁻ ⇌ [VO(OH)₂(H₂O)₂] + H₂O.", "ωB97M-V": 0.86, "PBE0-D3(BJ)": 0.91, "r²SCAN-D4": 0.28}, {"member": "q = 0", "note": "[VO(OH)₃] + H₂O + e⁻ ⇌ [VO(OH)₃(H₂O)]⁻.", "ωB97M-V": 0.51, "PBE0-D3(BJ)": 0.31, "r²SCAN-D4": -0.14}], "agreement": {"margin": 0.05, "all methods": {"on_each_member's_sign": {"agree": 2, "disagree": 1}, "on_each_pair's_order": {"agree": 3, "disagree": 0}}, "PBE0-D3(BJ) against ωB97M-V": {"on_each_member's_sign": {"agree": 3, "disagree": 0}, "on_each_pair's_order": {"agree": 3, "disagree": 0}, "mean_difference": -0.0833, "mean_absolute_difference_as_percent_of_the_mean_size": 13.0, "mean_absolute_difference_in_changes_between_members_as_percent_of_their_mean_size": 30.5}, "r²SCAN-D4 against ωB97M-V": {"on_each_member's_sign": {"agree": 2, "disagree": 1}, "on_each_pair's_order": {"agree": 3, "disagree": 0}, "mean_difference": -0.643, "mean_absolute_difference_as_percent_of_the_mean_size": 71.5, "mean_absolute_difference_in_changes_between_members_as_percent_of_their_mean_size": 14.6}}}, {"quantity": "standard potential against the hydrogen electrode, in V, with no outer waters", "methods_and_checks": ["Single points in def2-TZVPD and SMD water, with any CCSD(T) in a local approximation (DLPNO) and near its basis limit, on B3LYP-D4's structures and vibrations of the lowest forms that a learned potential proposed, at 25 °C. Each species' form was chosen by ωB97M-V, allowing for outer waters, and so needn't be its lowest without them, or in another method. Against 76 potentials that were measured, or follow from measured constants, ωB97M-V's values with no outer waters were 0.47 V off on average (83% of their mean size), with a mean error of +0.43. The other methods' average misses were: PBE0-D3(BJ) 0.36, r²SCAN-D4 0.27, LC-ωPBE-D3(BJ) 0.44, CCSD(T) 0.29 (on 12). Between like-charged cases that differ only in the ion or the ligand, the 104 changes were off by 29% of their measured mean size, and 99% of the 83 of 0.2 V or more had the right sign. Within one oxidation state, the 46 changes were off by 18% of their measured mean size, and 100% of the 35 of 0.2 V or more had the right sign. The check of ωB97M-V, whose marks were 0.3 V, 50% and 85%, was missed."], "members": [{"member": "q = +2", "note": "[VO(OH)(H₂O)₄]²⁺ + e⁻ ⇌ [VO(OH)(H₂O)₄]⁺.", "ωB97M-V": 1.91, "PBE0-D3(BJ)": 1.63, "r²SCAN-D4": 1.12, "LC-ωPBE-D3(BJ)": 1.74}, {"member": "q = +1", "note": "[VO₂(H₂O)₄]⁺ + e⁻ ⇌ [VO(OH)₂(H₂O)₂] + H₂O.", "ωB97M-V": 1.16, "PBE0-D3(BJ)": 0.94, "r²SCAN-D4": 0.43, "LC-ωPBE-D3(BJ)": 1.01}, {"member": "q = 0", "note": "[VO(OH)₃] + H₂O + e⁻ ⇌ [VO(OH)₃(H₂O)]⁻.", "ωB97M-V": 0.21, "PBE0-D3(BJ)": -0.14, "r²SCAN-D4": -0.53, "LC-ωPBE-D3(BJ)": -0.01}], "agreement": {"margin": 0.05, "all methods": {"on_each_member's_sign": {"agree": 2, "disagree": 1}, "on_each_pair's_order": {"agree": 3, "disagree": 0}}, "PBE0-D3(BJ) against ωB97M-V": {"on_each_member's_sign": {"agree": 2, "disagree": 1}, "on_each_pair's_order": {"agree": 3, "disagree": 0}, "mean_difference": -0.283, "mean_absolute_difference_as_percent_of_the_mean_size": 25.9, "mean_absolute_difference_in_changes_between_members_as_percent_of_their_mean_size": 7.6}, "r²SCAN-D4 against ωB97M-V": {"on_each_member's_sign": {"agree": 2, "disagree": 1}, "on_each_pair's_order": {"agree": 3, "disagree": 0}, "mean_difference": -0.753, "mean_absolute_difference_as_percent_of_the_mean_size": 68.9, "mean_absolute_difference_in_changes_between_members_as_percent_of_their_mean_size": 3.5}, "LC-ωPBE-D3(BJ) against ωB97M-V": {"on_each_member's_sign": {"agree": 2, "disagree": 0, "too_close_to_tell": 1}, "on_each_pair's_order": {"agree": 3, "disagree": 0}, "mean_difference": -0.18, "mean_absolute_difference_as_percent_of_the_mean_size": 16.5, "mean_absolute_difference_in_changes_between_members_as_percent_of_their_mean_size": 4.1}}}]}